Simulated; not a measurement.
{"formula": "Dy2Sn2O7", "space_group": "Fd-3m", "property": "band gap under pressure", "method": {"name": "r²SCAN, from cells of slightly less and more volume with the shape and atoms relaxed, at 0 K", "program": "our DFT code", "known_error": "In our tests of r²SCAN on nine mostly stiff crystals without moments, the gap's dE/d ln V was on average 1.0 eV from the measured one and its dE/dP 7 meV per GPa, though a soft crystal's error per GPa can be many times that; none of those tests used our PAW files with 4f in the core."}, "notes": ["With 4f held in the core, the band edges are those of the other electrons, and the real crystal may have a 4f level between them.", "The slopes leave out spin–orbit coupling, which can change them.", "The remaining notes are on the crystal's structure and ground state.", "Dy is calculated as trivalent, with its 4f electrons held in the core, so their moment and levels are left out. Its PAW file is pslibrary's, regenerated with an added f projector that was set by agreement with VASP.", "The gap in r²SCAN is usually too narrow, but the 4f levels that are left out, above all Pr's and Tb's, can really lie inside a wide gap, and make the real one narrower still.", "The ground state's values with spin–orbit coupling are our DFT code's without it, plus the changes that VASP finds in r²SCAN, since our DFT code can't add it with our PAW files that hold 4f electrons in the core."], "structure": {"origin_choice": 2, "cell": {"a": 10.385}, "sites": [["Dy", "16c", 0, 0, 0], ["Sn", "16d", 0.5, 0.5, 0.5], ["O", "8a", 0.125, 0.125, 0.125], ["O", "48f", 0.4119, 0.125, 0.125]], "relaxed_in": "r²SCAN", "starting_structure": "a calculated one from the Materials Project"}, "values": {"gap_slope_with_pressure_meV_per_GPa": 37.2, "gap_slope_with_log_volume_eV": -7.08, "least_direct_gap_slope_with_log_volume_eV": -7.08, "hydrostatic_bulk_modulus_GPa": 190}, "ground_state": {"method": "r²SCAN", "program": "our DFT code", "energy_above_hull_meV_per_atom": 0, "band_gap_eV": 3.6, "band_gap_with_spin_orbit_eV": 3.59, "magnetic_order_without_4f_moments": "none"}, "notes_on_the_results": {"notes": ["With 2% less and more volume (steps of 0.02 in ln V), and the shape and atoms relaxed, the pressure changes by +3.98 and −3.64 GPa, which is a bulk modulus of 190 GPa.", "The r²SCAN gap changes by +141 meV when squeezed and by −142 meV when stretched, so dE/d ln V is −7.08 eV and dE/dP is 37.2 meV per GPa.", "The gap stays direct, so the least direct gap has nearly the same slope."]}, "run_times": {"this_property": ["Our DFT code, r²SCAN relaxation in a fixed cell, 3 runs (22 atoms, 5×5×5 k-mesh): from 9 s to 13 s (both of those: 3 steps) on 16 vCPUs (AMD EPYC), summing to 32 s.", "Our DFT code, r²SCAN single point with band energies, 3 runs (22 atoms, bands at 8 k-points): from 9 s (3×3×3 k-mesh) to 11 s (4×4×4 k-mesh) on 4 vCPUs (AMD EPYC), summing to 29 s.", "Together these used 10 vCPU-minutes."]}}